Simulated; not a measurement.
{"film": "amorphous In–Ga–Zn oxide (In:Ga:Zn = 1:3:6)", "defect": "one added H", "method": "Plane-wave PAW DFT in VASP 6.6.1, with the potentials In_d, Ga_d_GW, Zn, O and H, at 450 eV, in a periodic amorphous cell of about 72 metal atoms, made self-consistent at the one k-point (¼, ¼, ¼). Each run begins with a rough one in PBEsol, which in a charged cell gives a BRMIX warning, as it starts from neutral atoms. Every run is a single point at a structure that r²SCAN relaxed in our DFT code, in a cell that a learned potential had quenched. A defect's structure is a minimum from a search about one site. It needn't be the lowest there, nor its charge the stable one. The cell has one defect for about 100 O, and a uniform background cancels any charge. Its O are matched to the perfect film's by the least movement, which also names any vacant site, and a distance from the defect is from the nearest of that site and its H. The O K edge is the absorption of X-rays by one O's 1s electron, in the dipole approximation, as the mean of three polarisations. The cell is made self-consistent, without spin, with a whole 1s electron or half of one taken from that O and from the cell, in the meta-GGA r²SCAN or LAK. With that density held, the empty levels are found at four special k-points. A line's energy is its level, plus the cost in total energy of the whole hole in the same functional, plus one constant for each method, which puts crystalline ZnO's highest peak at 537.6 eV, the median of seven published spectra, which span 1.1 eV. Lines are Gaussians, 1 eV wide at half height, and there are no vibrations or excitations of a second electron. Everything is for 528 to 548 eV. The edge is where the cross-section first reaches 0.25 Mb, the mean energy is weighted by it, and a peak is a maximum that stands out by 3% of the highest. An initial-state shift is the depth of r²SCAN's 1s level with no hole, less the mean in the perfect cell. For that, the levels of the half of the atoms that lie furthest from the defect are aligned with the perfect cell's. The O is the hydroxyl's, or at a vacancy the one within 4 Å whose level the vacancy changes most, up or down. It's compared with the O at the same site of the perfect film. A film's spectrum would be the mean over all its O. The initial-state shifts aren't corrected for the charged defect's periodic images or background. In, Ga and Zn count as bonded to O within 2.65, 2.35 and 2.5 Å, and to H within 2.45, 2.2 and 2.25, and H to O within 1.3.", "film's_making": "The film is modelled by 8 cubic, periodic and stoichiometric cells of 154 atoms, with no surface and no hydrogen of their own. A learned potential cooled each from a melt, at 10 K/ps from 1,900 to 700 K, at no pressure. r²SCAN relaxed the cells to zero pressure, though a cube keeps a shear stress of about 1 GPa, and aged them: it put a vacancy (neutral, and +2) or a proton at each O, or a hydride beside each metal atom, relaxed, undid that and relaxed again, and kept any form that was over 0.04 eV lower with no O–O or metal–metal bond. A wider search can still find lower ones. A sputtered or ALD film isn't made so, and its structure may differ.", "known_errors": "At three sites in r²SCAN with a whole hole, a 3×3×3 mesh in place of the four k-points changed the cross-section by 1% on average, and moved the edge and peaks by at most 0.1 eV, though a faint peak can come or go. No larger cell was tried, and no second code has repeated a spectrum.", "lab_check": "Six measured peaks of crystalline β-Ga₂O₃, In₂O₃ and Mg(OH)₂ were compared with our nearest ones. On the scale that we had fixed beforehand, from the highest peaks of ZnO and MgO, r²SCAN's with a whole hole were 1.0 eV off on average, or 30% of the peaks' spacing, which misses our bar of 15%. That matched different peaks of MgO, so after seeing the spectra we set the scale here on ZnO alone. On it the miss is 0.5 eV (15%) with a whole hole in either functional, which is no fresh test. Half a hole does as well on the oxides, but gives no separate first peak in the hydroxide. The heights weren't checked, and we found no measured spectrum of a film like these or of a defect.", "series": "O K edges: added H atoms in amorphous In–Ga–Zn oxide (In:Ga:Zn = 1:3:6)", "cell": {"name": "cell 7, site 91", "atoms_with_no_defect": "In7 Ga21 Zn42 O84", "side_Å": 12.59, "film's_density_g/cm³": 5.44}, "charge": "+1", "hydrogen_is": "a hydroxyl", "atoms_within_4_Å_of_the_defect_or_described_below,_by_their_numbers_in_this_cell,_xyz_in_Å": "H 154: 0.00 0.00 0.00; O 123: 0.42 -0.06 -0.87; Zn 45: 1.72 -1.60 -0.78; O 131: 0.52 -0.05 2.44; Zn 35: -0.86 -0.45 -2.35; Zn 48: 0.77 1.73 -1.77; O 99: 0.98 -2.60 0.63; O 109: -2.42 -0.96 -1.37; Ga 17: 1.26 -1.75 2.27; O 149: 2.29 2.25 0.80; O 91: 0.00 3.29 -0.86; O 117: 3.32 -0.34 -0.75; O 112: -0.39 1.23 -3.25; O 110: -2.44 2.35 0.96; In 6: 2.37 1.06 2.44; Zn 57: -0.73 -3.55 0.72; Zn 69: 3.40 1.69 -0.62; O 82: -1.32 -2.77 2.33; O 113: 3.06 -1.00 2.20; Zn 41: -2.00 3.33 -0.68; Ga 13: -3.48 0.54 -1.79; Zn 40: -2.30 -1.31 2.96; Zn 67: 1.17 3.77 0.65", "about_this_form": ["The film doesn't go back once this defect is undone, so its changes include a lasting rearrangement."], "O": "atom 123", "is": "a hydroxyl's O", "neighbours_(and_how_many_O_each_metal_has)": "Zn at 1.99 Å (4 O), Zn at 2.01 Å (4 O), Zn at 2.04 Å (4 O); H at 0.971 Å", "from_the_defect_Å": 0.97, "in_the_perfect_film": "Zn at 1.89 Å (4 O), Zn at 1.90 Å (4 O), Zn at 2.05 Å (4 O), Zn at 2.05 Å (4 O)", "moved_from_there_Å": 1.51, "initial-state_shift_in_r²SCAN_eV": 1.3, "of_which_the_change_from_the_perfect_film_eV": 1.53, "absorption_in_the_perfect_film": {"cross-section_in_Mb_at_every_0.5_eV_from_528_eV": {"r²SCAN, whole hole": "0.00 0.00 0.00 0.00 0.00 0.01 0.03 0.09 0.22 0.42 0.67 0.98 1.14 1.05 0.82 0.70 0.76 0.86 0.85 0.72 0.57 0.45 0.37 0.38 0.46 0.53 0.54 0.52 0.52 0.53 0.55 0.57 0.56 0.54 0.55 0.54 0.47 0.39 0.35 0.35 0.38", "r²SCAN, half a hole": "0.00 0.00 0.00 0.00 0.01 0.02 0.07 0.14 0.24 0.36 0.54 0.81 1.14 1.17 0.91 0.86 0.91 0.99 1.06 0.92 0.72 0.54 0.46 0.49 0.57 0.62 0.59 0.57 0.59 0.64 0.68 0.68 0.66 0.65 0.68 0.64 0.53 0.47 0.45 0.46 0.45", "LAK, whole hole": "0.00 0.00 0.00 0.00 0.00 0.01 0.05 0.14 0.32 0.55 0.81 1.01 1.00 0.87 0.70 0.66 0.75 0.84 0.78 0.65 0.52 0.41 0.36 0.38 0.44 0.50 0.52 0.50 0.51 0.53 0.55 0.57 0.55 0.53 0.53 0.52 0.44 0.36 0.34 0.35 0.38"}, "peaks_in_eV_(and_Mb)": {"r²SCAN, whole hole": "534.0 (1.14), 536.7 (0.87), 543.6 (0.57)", "r²SCAN, half a hole": "534.2 (1.22), 536.9 (1.06), 540.5 (0.62), 543.4 (0.69), 545.1 (0.69)", "LAK, whole hole": "533.7 (1.03), 536.5 (0.84), 543.5 (0.57)"}, "edge_eV": {"r²SCAN, whole hole": 532.07, "r²SCAN, half a hole": 532.03, "LAK, whole hole": 531.82}, "mean_energy_eV": {"r²SCAN, whole hole": 538.98, "r²SCAN, half a hole": 539.24, "LAK, whole hole": 538.89}}, "absorption_with_the_defect": {"cross-section_in_Mb_at_every_0.5_eV_from_528_eV": {"r²SCAN, whole hole": "0.00 0.00 0.00 0.00 0.00 0.00 0.00 0.00 0.00 0.01 0.05 0.11 0.25 0.50 0.82 1.13 1.26 1.22 1.17 1.19 1.26 1.20 0.99 0.80 0.75 0.69 0.54 0.46 0.47 0.49 0.49 0.47 0.49 0.45 0.40 0.40 0.42 0.45 0.44 0.40 0.36", "r²SCAN, half a hole": "0.00 0.00 0.00 0.00 0.00 0.00 0.00 0.00 0.00 0.02 0.07 0.14 0.22 0.30 0.38 0.49 0.71 0.86 0.90 1.11 1.42 1.47 1.34 1.26 1.17 0.95 0.74 0.69 0.69 0.69 0.65 0.64 0.61 0.55 0.52 0.52 0.56 0.56 0.52 0.48 0.45", "LAK, whole hole": "0.00 0.00 0.00 0.00 0.00 0.00 0.00 0.00 0.00 0.02 0.06 0.13 0.34 0.69 1.01 1.19 1.13 1.04 1.04 1.10 1.18 1.14 0.95 0.79 0.75 0.68 0.53 0.44 0.45 0.46 0.46 0.46 0.47 0.44 0.38 0.39 0.40 0.43 0.43 0.40 0.36"}, "peaks_in_eV_(and_Mb)": {"r²SCAN, whole hole": "536.0 (1.27), 538.1 (1.27), 546.6 (0.45)", "r²SCAN, half a hole": "538.3 (1.49)", "LAK, whole hole": "535.6 (1.20), 538.1 (1.19), 546.8 (0.44)"}, "edge_eV": {"r²SCAN, whole hole": 534.0, "r²SCAN, half a hole": 534.18, "LAK, whole hole": 533.83}, "mean_energy_eV": {"r²SCAN, whole hole": 539.6, "r²SCAN, half a hole": 540.42, "LAK, whole hole": 539.49}}, "change_from_the_perfect_film_eV": {"edge": {"r²SCAN, whole hole": 1.92, "r²SCAN, half a hole": 2.15, "LAK, whole hole": 2.0}, "mean energy": {"r²SCAN, whole hole": 0.63, "r²SCAN, half a hole": 1.18, "LAK, whole hole": 0.6}}, "run_times": ["r²SCAN ground state, with core levels and field gradients, in VASP, 2 runs (154 to 155 atoms): 504 to 595 s each on 16 vCPUs (AMD EPYC, Intel Xeon).", "r²SCAN single point with a core hole, and its absorption at that density, in VASP, 2 runs (154 to 155 atoms): 1,307 to 2,065 s each on 16 vCPUs (AMD EPYC, Intel Xeon).", "r²SCAN single point with half a core hole, and its absorption at that density, in VASP, 2 runs (154 to 155 atoms): 1,303 to 1,896 s each on 16 vCPUs (AMD EPYC, Intel Xeon).", "LAK single point with a core hole, and its absorption at that density, in VASP, 2 runs (154 to 155 atoms): 2,330 to 3,263 s each on 16 vCPUs (AMD EPYC).", "LAK ground state, with core levels and field gradients, in VASP, 2 runs (154 to 155 atoms): 731 to 756 s each on 16 vCPUs (AMD EPYC)."]}